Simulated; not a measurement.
{"formula": "CsRb2ScI6", "space_group": "R3", "property": "orbital make-up of the electronic states", "method": {"name": "r²SCAN+rVV10, with Löwdin's projections of the states", "program": "our DFT code", "known_error": "In our tests on 61 crystals, our DFT code and VASP agreed within 0.05 eV on a centre and 1 point on a share nine times in ten, but another choice of orbitals often changes a share by 10 to 60% of itself, and typically moves a centre by 0.1 eV, or by 0.3 for an early metal's d and 0.7 for a metal's p."}, "notes": ["Our DFT code projects the states on free atoms' orbitals, made orthogonal by Löwdin's method, and our own script averages over energy, so counts and shares are approximate.", "A shell's centre is the mean energy of the middle 80% of its filled states, over all its element's atoms, and its marks are the means around their 10% and 90% points. Its count includes its share of the bonds, so a formally empty shell has one too.", "Energies are from the valence-band top, and states are counted down to −17 eV. A shell may have gaps between its marks, so its centre is a mean and needn't be a level. Weight in a distant band can pull a mark far out, and the centre too.", "The shares of the highest filled and the lowest empty state are means over any states that are degenerate with them. Those within 0.3 eV can differ, since a flatter band nearby can outweigh that state.", "The rest of the states lies in shells that aren't named, such as most elements' outer s, or in no orbital, as between the atoms. Most metals' empty p shells aren't projected on, so their neighbours' counts and shares take in part of that weight.", "The empty d shell of Cs isn't projected on, so the other atoms' shares take in part of that weight.", "The d shell of Sc is wide enough to take in part of the neighbours' states, so its weight in the filled states can be too high.", "These states are calculated without spin–orbit coupling, which would split Cs 5p, I 5p and Rb 4p.", "The remaining notes are on the crystal's structure and ground state.", "The gap of a halide in r²SCAN+rVV10 is typically 25 to 35% too narrow, by our tests.", "With spin–orbit coupling a gap in r²SCAN+rVV10 is usually too narrow, so it needn't be nearer the real one than the gap without."], "structure": {"cell": {"a": 8.953, "c": 21.205}, "sites": [["Cs", "3a", 0, 0, 0], ["Rb", "3a", 0, 0, 0.2117], ["Rb", "3a", 0, 0, 0.7292], ["Sc", "3a", 0, 0, 0.5099], ["I", "9b", 0.0157, 0.7481, 0.5914], ["I", "9b", 0.0865, 0.3807, 0.1003]], "relaxed_in": "r²SCAN+rVV10", "starting_structure": "a calculated one from the Alexandria database"}, "values": {"filled_shells": {"Cs 5p": {"electrons_per_atom": 6.0, "centre_eV": -7.18, "lower_mark_eV": -7.2, "upper_mark_eV": -7.1}, "Rb 4p": {"electrons_per_atom": 6.0, "centre_eV": -9.84, "lower_mark_eV": -9.9, "upper_mark_eV": -9.8}, "Sc 3d": {"electrons_per_atom": 1.6, "centre_eV": null, "lower_mark_eV": null, "upper_mark_eV": -1.2}, "I 5p": {"electrons_per_atom": 5.6, "centre_eV": -0.93, "lower_mark_eV": -1.9, "upper_mark_eV": -0.1}}, "shares_within_0.3_eV_of_the_valence_band_top_percent": {"I 5p": 98, "the rest": 1}, "shares_within_0.3_eV_of_the_conduction_band_bottom_percent": {"Sc 3d": 88, "I 5p": 8, "the rest": 4}, "shares_of_the_highest_filled_state_percent": {"I 5p": 99, "the rest": 1}, "shares_of_the_lowest_empty_state_percent": {"Sc 3d": 88, "I 5p": 5, "the rest": 7}}, "ground_state": {"method": "r²SCAN+rVV10", "program": "our DFT code", "energy_above_hull_meV_per_atom": 73, "magnetic_order": "none"}, "notes_on_the_results": {"notes": ["Part of Sc 3d lies far down, among the s bands, which pull its lower mark down to −6.0 eV, and can pull its centre too, which comes out at −1.44 eV, so neither is given as a value.", "The highest energy at which Cs 5p holds most of the states is −7.14 eV, and the next band begins 4.45 eV above that. The highest energy at which Rb 4p holds most of the states is −9.74 eV, and the next band begins 2.50 eV above that."]}, "run_times": {"this_property": ["Our DFT code, r²SCAN+rVV10 single point with density of states (10 atoms, 4×4×4 k-mesh, 8×8×8 k-mesh for the density of states): 58 s on 16 vCPUs (Intel Xeon)."]}}